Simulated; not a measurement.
{"formula": "BaCu3O4", "space_group": "Cmmm", "property": "infrared spectrum", "method": {"name": "PBEsol+U (U = 7 eV on Cu), from the harmonic vibrations at Γ and the Born charges", "program": "dft", "known_error": "In our tests of r²SCAN on 200 measured infrared and Raman lines of 41 crystals, half of the frequencies were within 1.6% and nine in ten within 7%, soft ones worst, but no intensity was compared with a measurement; none of those tests was in PBEsol+U."}, "notes": ["By symmetry, the optical modes are 3Ag + 3B1g + B2g + 2B3g, seen in Raman spectra alone; 3B1u + 4B2u + 4B3u, seen in infrared spectra alone; and Au, seen in neither.", "The lines are at their harmonic, transverse frequencies. Stability away from Γ wasn't calculated. Only some are described one by one, mostly the strongest. Intensities are areas, averaged over directions and for a mole of the formula as it's written. A relative one has the largest as 100, and is null where symmetry forbids the line. Brackets give the direction of the field that is absorbed. Only the main shares of the kinetic energy are given. A line with no motion named may still stretch bonds.", "The remaining notes are on the crystal's structure and ground state.", "r²SCAN can choose the wrong magnetic order, or give one to a crystal that really has none."], "caution": "The crystal's structure or ground state is in some doubt; see the notes after the results.", "values": {"infrared_active_lines": 11, "strongest_line_cm-1": 523, "its_intensity_km_per_mol": 1812, "total_intensity_km_per_mol": 4148, "highest_polar_longitudinal_frequency_cm-1": 611, "lines": [{"frequency_cm-1": 103, "symmetry": "Au", "relative_intensity": null, "raman_active": false, "kinetic_energy": "O 100%"}, {"frequency_cm-1": 109, "symmetry": "B1u (∥ c)", "relative_intensity": 6, "raman_active": false, "kinetic_energy": "Ba 64%, Cu 30%"}, {"frequency_cm-1": 111, "symmetry": "B3u (∥ a)", "relative_intensity": 4, "raman_active": false, "kinetic_energy": "Ba 62%, Cu 29%"}, {"frequency_cm-1": 115, "symmetry": "B2u (∥ b)", "relative_intensity": 3, "raman_active": false, "kinetic_energy": "Ba 64%, Cu 29%"}, {"frequency_cm-1": 243, "symmetry": "B1u (∥ c)", "relative_intensity": 15, "raman_active": false, "kinetic_energy": "O 77%, Cu 22%"}, {"frequency_cm-1": 298, "symmetry": "B2u (∥ b)", "relative_intensity": 5, "raman_active": false, "kinetic_energy": "Cu 90%"}, {"frequency_cm-1": 493, "symmetry": "B2u (∥ b)", "relative_intensity": 74, "raman_active": false, "kinetic_energy": "O 75%, Cu 25%", "motion": "stretches Cu–O"}, {"frequency_cm-1": 523, "symmetry": "B3u (∥ a)", "relative_intensity": 100, "raman_active": false, "kinetic_energy": "O 78%, Cu 22%", "motion": "stretches Cu–O"}, {"frequency_cm-1": 577, "symmetry": "B2u (∥ b)", "relative_intensity": 20, "raman_active": false, "kinetic_energy": "O 92%", "motion": "stretches Cu–O"}, {"frequency_cm-1": 581, "symmetry": "Ag", "relative_intensity": null, "raman_active": true, "kinetic_energy": "O 95%", "motion": "stretches Cu–O"}], "all_absorbing_lines_cm-1": [109, 111, 115, 144, 240, 243, 298, 421, 493, 523, 577], "their_relative_intensities": [6, 4, 3, 0, 0, 15, 5, 2, 74, 100, 20]}, "structure": {"cell": {"a": 5.508, "b": 10.973, "c": 3.955}, "sites": [["Ba", "2a", 0, 0, 0], ["Cu", "2c", 0.5, 0, 0.5], ["Cu", "4j", 0, 0.2472, 0.5], ["O", "8q", 0.2425, 0.3721, 0.5]], "relaxed_in": "r²SCAN", "starting_structure": "a calculated one from the Materials Project"}, "ground_state": {"method": "r²SCAN", "program": "dft", "energy_above_hull_meV_per_atom": 11, "magnetic_order": "antiferromagnetic"}, "notes_on_the_results": {"notes": ["Perturbation theory here doesn't take r²SCAN with spin, so the crystal was relaxed again in PBEsol+U, with a U of 7 eV on Cu. These results are for that crystal, and the structure that is given is the one from which it began. The new cell is 1.2% smaller, and its gap on the k-mesh is 0.75 eV.", "The Born charges, as means over directions and each element's atoms, are 2.90 for Ba, 1.73 for Cu and −2.02 for O.", "The remaining notes are on the crystal's structure and ground state.", "Learned potentials relaxed some other structures of this formula and put them higher, and DFT didn't calculate them, so one may still be lower.", "Without a U, the gap in r²SCAN of a compound with moments on an open d shell can be several times too narrow."]}, "run_times": {"this_property": ["PBEsol+U single point, 6 runs (16 atoms, spin-polarised): from 6 s (24 k-points, light settings) to 80 s (192 k-points) on 4 vCPUs, summing to 2.5 min.", "PBEsol+U search for the lowest filling of the orbitals, 2 runs (16 atoms, 18 k-points, spin-polarised, light settings): 4 to 10 s each on 4 vCPUs (AMD EPYC).", "PBEsol+U relaxation (16 atoms, 108 k-points, spin-polarised, 7 steps): 50 s on 16 vCPUs (AMD EPYC).", "PBEsol+U single point with band energies, 3 runs (16 atoms, 180 k-points, spin-polarised): from 22 s (bands at 26 k-points) to 32 s (bands at 99 k-points) on 16 vCPUs (AMD EPYC), summing to 80 s.", "PBEsol+U DFPT Γ-point phonons, permittivity and Born charges with their ground state (16 atoms, 96 k-points, 672-point k-mesh for the field's response in a reduced basis, spin-polarised): 6.4 min on 32 vCPUs (AMD EPYC).", "Together these used 4.2 vCPU-hours."]}}